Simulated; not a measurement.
{"formula": "C10H8Cl2CuN2", "space_group": "P-1", "property": "band gap and magnetic moments under pressure", "method": {"name": "r²SCAN+rVV10, from cells of slightly less and more volume with the shape and atoms relaxed, at 0 K", "program": "dft", "known_error": "In our tests of r²SCAN on nine mostly stiff crystals without moments, the gap's dE/d ln V was on average 1.0 eV from the measured one and its dE/dP 7 meV per GPa, though a soft crystal's error per GPa can be many times that, and those tests say nothing of a magnet's slopes."}, "notes": ["Its molecules, chains or layers are only weakly bound to one another, so the modulus, and any slope per GPa, is rough.", "The remaining notes are on the crystal's structure and ground state.", "r²SCAN binds monovalent Cu in halides too weakly against divalent Cu and the metal, by 0.3 to 0.5 eV for each Cu atom in our tests against measurement. So it makes the real CuCl, CuBr and CuI unstable, and halides with less Cu too stable.", "Without a U, the gap in r²SCAN+rVV10 of a compound with moments on an open d shell can be several times too narrow.", "r²SCAN+rVV10 can choose the wrong magnetic order, or give one to a crystal that really has none."], "caution": "Some of these results are doubtful; see the notes after them.", "values": {"gap_slope_with_pressure_meV_per_GPa": -17.0, "gap_slope_with_log_volume_eV": 0.25, "least_direct_gap_slope_with_log_volume_eV": 0.44, "log_moment_slope_with_log_volume": 0.02, "hydrostatic_bulk_modulus_GPa": 14.5}, "structure": {"cell": {"a": 7.118, "b": 8.931, "c": 9.167, "alpha": 114.56, "beta": 104.99, "gamma": 97.96}, "sites": [["N", "2i", 0.0671, 0.1787, 0.3406], ["N", "2i", 0.3623, 0.3199, 0.6359], ["H", "2i", 0.1322, 0.3082, 0.9633], ["H", "2i", 0.1281, 0.8047, 0.3231], ["H", "2i", 0.137, 0.788, 0.8385], ["H", "2i", 0.2795, 0.1041, 0.0441], ["H", "2i", 0.2883, 0.6089, -0.0008], ["H", "2i", 0.3258, 0.9148, 0.5716], ["H", "2i", 0.411, 0.9308, 0.143], ["H", "2i", 0.4468, 0.4588, 0.1566], ["Cu", "2i", 0.2251, 0.4266, 0.4987], ["C", "2i", 0.0826, 0.8833, 0.8095], ["C", "2i", 0.0683, 0.8918, 0.2829], ["C", "2i", 0.0804, 0.1716, 0.8762], ["C", "2i", 0.1395, 0.0682, 0.3887], ["C", "2i", 0.1601, 0.0577, 0.9218], ["C", "2i", 0.2987, 0.1472, 0.5573], ["C", "2i", 0.3792, 0.0536, 0.6338], ["C", "2i", 0.4057, 0.6813, 0.1249], ["C", "2i", 0.4722, 0.8589, 0.2047], ["C", "2i", 0.4925, 0.5969, 0.2099], ["Cl", "2i", 0.055, 0.52, 0.3215], ["Cl", "2i", 0.4501, 0.6888, 0.672]], "relaxed_in": "r²SCAN+rVV10", "starting_structure": "a measured one from the Crystallography Open Database"}, "ground_state": {"method": "r²SCAN+rVV10", "program": "dft", "energy_above_hull_meV_per_atom": 247, "band_gap_eV": 1.45, "magnetic_order": "ferromagnetic", "kind_of_order_is_decided_in_this_method": false}, "notes_on_the_results": {"notes": ["With 2% less and more volume (steps of 0.02 in ln V), and the shape and atoms relaxed, in the same magnetic order, the pressure changes by +0.32 and −0.26 GPa, which is a bulk modulus of 14.5 GPa. Each 1% of volume changes a by 0.38%, b by 0.14% and c by 0.59%, and the angles too.", "The r²SCAN+rVV10 gap changes by −5 meV when squeezed and by +5 meV when stretched, so dE/d ln V is 0.25 eV and dE/dP is −17.0 meV per GPa.", "The least direct gap changes by −10 meV when squeezed and by +8 meV when stretched, so its dE/d ln V is 0.44 eV and its dE/dP is −30.2 meV per GPa.", "The integral of the spin density's size, which is 0.05 μB per atom, changes by −0.05% when squeezed and by +0.04% when stretched, so d ln m/d ln V is 0.02. The net moment doesn't change.", "A slope of under 1 eV in the volume is within the method's error, so even its sign is unsure.", "The remaining notes are on the crystal's structure and ground state.", "The magnetic order is undecided, since the lowest states are too close to rank with confidence.", "The gap depends on the order: in r²SCAN+rVV10 and on the same k-points, another state, with opposed spins and no net moment, has a gap that is 0.12 eV wider."]}, "run_times": {"this_property": ["r²SCAN+rVV10 relaxation in a fixed cell, 11 runs (46 atoms, 96 k-points, spin-polarised): from 42 s (4 steps) to 5.5 min (8 steps) on 16 vCPUs, summing to 34 min.", "r²SCAN+rVV10 single point with band energies, 3 runs (46 atoms, 96 k-points, spin-polarised): from 69 s to 2.3 min (both of those: bands at 52 k-points) on 16 vCPUs (Intel Xeon), summing to 5.4 min.", "Together these used 11 vCPU-hours."]}}